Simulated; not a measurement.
{"formula": "BaYAlTe4", "space_group": "P2_1/m", "property": "Bader charges", "method": {"name": "r²SCAN+rVV10, with Bader's analysis of the density", "program": "our DFT code", "known_error": "In our tests on over 100 crystals, our DFT code's and VASP's mean charges of an element differed by 0.01 e in the median, and by about 0.3 e at most, in perchlorates, where our DFT code's match a calculation with all the electrons."}, "notes": ["A Bader charge is not an oxidation state: in a salt it's usually smaller, and in an alloy it also counts how the atoms share the space.", "Our own script averages the atoms' charges, and gives any maximum of the density on a bond between two like atoms of a non-metal or metalloid to those atoms.", "The values leave out spin–orbit coupling.", "The remaining notes are on the crystal's structure and ground state.", "Without spin–orbit coupling, a narrow gap in r²SCAN+rVV10 of a compound of Sb, Te, Hg or Tl can be too wide as well as too narrow.", "With spin–orbit coupling a gap in r²SCAN+rVV10 is usually too narrow, so it needn't be nearer the real one than the gap without."], "values": {"mean_charges_e": {"Ba": 1.45, "Y": 1.89, "Al": 2.04, "Te": -1.34}, "mean_basin_volumes_Å3": {"Ba": 29.2, "Y": 17.5, "Al": 7.3, "Te": 46.4}}, "structure": {"cell": {"a": 7.229, "b": 7.581, "c": 9.169, "beta": 107.55}, "sites": [["Ba", "2e", 0.2245, 0.25, 0.0531], ["Y", "2e", 0.2327, 0.25, 0.5579], ["Al", "2e", 0.769, 0.25, 0.6752], ["Te", "2e", 0.5482, 0.25, 0.3995], ["Te", "2e", 0.5771, 0.25, 0.8703], ["Te", "4f", 0.0157, 0.5101, 0.7204]], "relaxed_in": "r²SCAN+rVV10", "starting_structure": "a calculated one from the Alexandria database"}, "ground_state": {"method": "r²SCAN+rVV10", "program": "our DFT code", "energy_above_hull_meV_per_atom": 90, "magnetic_order": "none"}, "run_times": {"this_property": ["Our DFT code, r²SCAN+rVV10 single point with Bader charges (14 atoms, 80 k-points): 21 s on 16 vCPUs (AMD EPYC)."]}}